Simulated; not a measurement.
{"title": "SiH₂Cl* → SiHCl* + H*, at neighbouring atoms of two dimers in one row (Ge–SiH₂Cl and Ge–Cl) on Ge(001)-2×1", "sort": "decomposition of an adsorbed fragment", "process": "epitaxy on Ge from the vapour, or its doping, pretreatment or contamination", "equation": "SiH₂Cl* → SiHCl* + H*", "surface": "Ge(001)-2×1: rows of dimers, eight to a cell. It is clean but for the reacting site. The site is neighbouring atoms of two dimers in one row (Ge and Ge), of which the first bears SiH₂Cl and the second Cl. In the equation, * marks a group on the surface.", "series": [{"series": "decomposition of an adsorbed fragment, as the site changes (reaction: SiH₂Cl* → SiHCl* + H*; crystal: Ge; face: (001)-2×1; cover of the other sites: none; other atom's group: Cl)", "what_changes": "the site", "here": "at neighbouring atoms of two dimers in one row (Ge–SiH₂Cl and Ge–Cl)"}, {"series": "decomposition of an adsorbed fragment, as the crystal changes (reaction: SiH₂Cl* → SiHCl* + H*; face: (001)-2×1; cover of the other sites: none; site: neighbouring atoms of two dimers in one row; other atom's group: Cl)", "what_changes": "the crystal", "here": "Ge, at neighbouring atoms of two dimers in one row (Ge–SiH₂Cl and Ge–Cl)"}, {"series": "decomposition of an adsorbed fragment, as the reaction changes (crystal: Ge; face: (001)-2×1; cover of the other sites: none; site: neighbouring atoms of two dimers in one row; other atom's group: Cl)", "what_changes": "the reaction", "here": "SiH₂Cl* → SiHCl* + H*, at neighbouring atoms of two dimers in one row (Ge–SiH₂Cl and Ge–Cl)"}], "method": {"slab": "The slab has 7 atomic layers, and was built at the bulk's r²SCAN+rVV10 lattice constants. Its lowest two layers are held, as is the underside's ending of H. The top's reconstruction and cover were chosen, and weren't tested against others. For this record DFT relaxed all but the 64 held atoms of the slab's 149 (Ge₁₁₂SiH₃₄Cl₂), in a periodic cell of 16.00 by 16.00 Å at 90° (2.56 nm²) that is 25 Å high.", "dft": "Plane-wave PAW DFT in our DFT code, with a cutoff of 510 eV (around which the plane waves fade out), the single k-point (0.25, 0.25), Gaussian smearing of 0.02 eV and a dipole correction. Structures were converged on r²SCAN+rVV10's own forces, to 0.03 eV/Å unless a doubt says otherwise, by our optimiser, in which a learned potential only chooses the next point. Each energy is then a single point with a search for lower electronic states, magnetic ones included. The values in HSE06-D3(BJ), rev-vdW-DF2 and RPBE are such single points on r²SCAN+rVV10's structures, and not those methods' own minima or saddles. RPBE has no dispersion term, so can put a state that dispersion binds, as it does a large adsorbed molecule, far too high.", "search": "Paths were searched with the potential PET-MAD (PET-MAD-S 1.6, learned from r²SCAN without spin), with D3(BJ) added. From 7 choices of reacting atoms it relaxed 95 poses with the bonds half made, tried to climb from 16 of them to saddles, and drove the bonds from 10 other starts, and found 8 paths, repeats included. The choices were of these sorts: the group's H moves to a surface Ge atom that is bonded to its site, and its Si atom bonds to a surface Ge atom that is bonded to its site; the group's H moves to a surface Ge atom that is bonded to its site, and its Si atom bonds to a surface Ge atom that is two bonds from its site; the group's H moves to a surface Ge atom that is two bonds from its site, and its Si atom bonds to a surface Ge atom that is bonded to its site; the group's H moves to a surface Ge atom that is three or more bonds from its site, and its Si atom bonds to a surface Ge atom that is bonded to its site; the group's H moves to a surface Ge atom that is three or more bonds from its site, and its Si atom bonds to a surface Ge atom that is two bonds from its site. 3 of the lowest paths were then tried in DFT. The record gives one that runs downhill from the gas if there is one, and otherwise the lowest, preferring those without side reactions. Each saddle has a negative curvature in DFT, and was followed down on both sides. A lower path, or another reaction altogether, may exist.", "zero_point_terms": "They are harmonic, from the vibrations of 10 atoms at and around the reacting bonds, with all the others held. Each is for r²SCAN+rVV10's own states, and needn't suit a method whose value is between others.", "warnings": "The optimiser's points go through the program's interface for dynamics, which can warn of a trajectory's energy whenever the search jumps to an unrelated structure. A real change of electronic state at a given structure shows against its single point, and is then listed as a doubt."}, "known_errors": ["This sort of step missed our check against measurements. Against a barrier that we estimated from the measured lifetime of SiH₃ on Si(001) and an assumed prefactor, with zero-point terms added and the lowest of our mechanisms, r²SCAN+rVV10 was 0.34 eV too low (36% of its size). On the same structures the error was 0.34 eV (37%) in HSE06-D3(BJ), 0.53 eV (56%) in rev-vdW-DF2, 0.40 eV (43%) in RPBE.", "In 94 random steps of this kind, a second search with two to four times the tries found a path more than 0.1 eV lower, or one with no barrier, in 6, where barriers averaged 1.0 eV. Six slower ones hadn't ended, and neither search can find a mechanism that wasn't among its routes.", "On our structures, mostly of non-metals, VASP's single points repeated 133 of r²SCAN+rVV10's barriers to 0.008 eV on average (1% of their mean size), and 159 reaction energies to 0.012 eV (1%). A finer k-mesh moved such values by under 0.01 eV on average (under 1%), and by 0.17 eV at most.", "Energies are electronic ones, extrapolated to no smearing, with no zero-point, thermal or entropy terms and no spin–orbit coupling. They hold for this slab and coverage, and the slab's size wasn't varied for this case."], "doubts": ["Some of these results are doubtful; see the notes after them."], "reacting_bonds": {"site_and_mechanism": "the group's H moves to a surface Ge atom that is bonded to its site, and its Si atom bonds to a surface Ge atom that is bonded to its site", "bonds_to_form": ["H149–Ge12", "Si146–Ge12"], "bonds_to_break": ["Si146–H149"], "bonds_free_to_break_or_stay": ["Ge11–Ge12"]}, "outcome": "One saddle was found on the path.", "values": [{"quantity": "barrier", "definition": "The energy of the saddle less that of the surface before the step.", "eV": {"r²SCAN+rVV10": 0.72, "HSE06-D3(BJ)": 0.77, "rev-vdW-DF2": 0.76, "RPBE": 0.78}, "agreement": "The slab's 3 methods with dispersion span 0.05 eV, or 7% of r²SCAN+rVV10's value.", "zero_point_term_to_add_eV": {"r²SCAN+rVV10": -0.07}}, {"quantity": "reverse barrier", "definition": "The energy of the saddle less that of the path's end.", "eV": {"r²SCAN+rVV10": 0.49, "HSE06-D3(BJ)": 0.49, "rev-vdW-DF2": 0.25, "RPBE": 0.22}, "agreement": "The slab's 3 methods with dispersion span 0.24 eV, or 49% of r²SCAN+rVV10's value.", "zero_point_term_to_add_eV": {"r²SCAN+rVV10": -0.04}}, {"quantity": "reaction energy", "definition": "The energy of the path's end less that of the surface before the step. It's negative where the step releases energy. The product is the minimum in which this path ends, relaxed again from a start with unpaired spins, and may not be the lowest.", "eV": {"r²SCAN+rVV10": 0.23, "HSE06-D3(BJ)": 0.27, "rev-vdW-DF2": 0.51, "RPBE": 0.57}, "agreement": "The slab's 3 methods with dispersion agree on the sign, and span 0.28 eV, or 122% of r²SCAN+rVV10's value. RPBE, without dispersion, has the same sign as r²SCAN+rVV10.", "zero_point_term_to_add_eV": {"r²SCAN+rVV10": -0.02}}, {"quantity": "reaction energy to the lowest product found", "definition": "The same equation's energy, to the lowest product of a separate search over sites and conformers, which a learned potential proposed and DFT relaxed. No path to that product was calculated. This case's series take this value. Its route or site, before it relaxed: the group's H moves to a surface Ge atom that is three or more bonds from its site, and its Si atom bonds to a surface Ge atom that is two bonds from its site. In it Ge7 is bonded to Si146, Ge23, Ge19 and Ge8; Ge16 is bonded to H148, Ge32, Ge28 and Ge15; Si146 is bonded to H149, Cl147, Ge7 and Ge11; H148 is bonded to Ge16.", "eV": {"r²SCAN+rVV10": -0.14, "HSE06-D3(BJ)": -0.06, "rev-vdW-DF2": 0.04, "RPBE": -0.05}, "agreement": "The slab's 3 methods with dispersion disagree on the sign, and span 0.18 eV, or 129% of r²SCAN+rVV10's value. RPBE, without dispersion, has the same sign as r²SCAN+rVV10."}], "rate_constants": {"about": "log₁₀ of rates in s⁻¹ over one saddle at one site, by harmonic transition-state theory. Each takes its method's energies, and r²SCAN+rVV10's quantum vibrations of the atoms that the zero-point terms cover, with those under 50 cm⁻¹ raised to that. The spread is that of the methods with dispersion. It isn't the whole error, since tunnelling, other paths, anharmonic motion and the other atoms' entropy are left out. None is given where a barrier is too low for the theory, or from a molecule that the method binds by under 3kT. They haven't been checked against measurements, and aren't rates of growth or etching.", "tables": [{"of": "From the surface before the step over the saddle.", "rates": [{"celsius": 300, "log10_per_second": {"r²SCAN+rVV10": 6.7, "HSE06-D3(BJ)": 6.3, "rev-vdW-DF2": 6.4, "RPBE": 6.1}, "spread_in_decades": 0.4}, {"celsius": 400, "log10_per_second": {"r²SCAN+rVV10": 7.6, "HSE06-D3(BJ)": 7.2, "rev-vdW-DF2": 7.3, "RPBE": 7.1}, "spread_in_decades": 0.4}, {"celsius": 500, "log10_per_second": {"r²SCAN+rVV10": 8.3, "HSE06-D3(BJ)": 7.9, "rev-vdW-DF2": 8.0, "RPBE": 7.8}, "spread_in_decades": 0.4}]}, {"of": "Backwards from the path's end over the saddle.", "rates": [{"celsius": 300, "log10_per_second": {"r²SCAN+rVV10": 9.0, "HSE06-D3(BJ)": 9.0, "rev-vdW-DF2": 11.2, "RPBE": 11.4}, "spread_in_decades": 2.2}, {"celsius": 400, "log10_per_second": {"r²SCAN+rVV10": 9.6, "HSE06-D3(BJ)": 9.6, "rev-vdW-DF2": 11.5, "RPBE": 11.7}, "spread_in_decades": 1.9}, {"celsius": 500, "log10_per_second": {"r²SCAN+rVV10": 10.1, "HSE06-D3(BJ)": 10.1, "rev-vdW-DF2": 11.7, "RPBE": 11.9}, "spread_in_decades": 1.6}]}]}, "notes": ["The search met a form of the surface 0.06 eV below the one that it began from, and energies count from the lower. A state that doesn't share that form may be too high by about as much."], "states": {"about": "All of these are r²SCAN+rVV10's, unless a key names another method. An atom's number is its place in the cell, and a bonded neighbour is any atom within about 1.3 times the sum of the covalent radii, which at a saddle can be a mere contact. Energies count from the surface before the step, with any arriving gas far away. An imaginary wavenumber is from DFT's curvature along a direction that the optimiser's model gave, so its size is a lower limit. Stiff vibrations are the harmonic ones above 1300 cm⁻¹, of the atoms around the reacting bonds alone. Bader's charges are left out where their basins were doubtful, and on a slab with covalent bonds between like atoms, where their signs can mislead. Löwdin's are on another scale, and are too positive by the electrons that their orbitals miss, as their mean shows. Atoms' moments are Hirshfeld's. A slab's gap and edges are those of the whole thin slab at its k-points, surface states and underside included, so they aren't the material's own. Those points omit Γ, so they can overstate even the slab's gap, and serve only to compare states. The dipole is the whole cell's, and is positive where its positive end is on top.", "in_order": [{"state": "the surface before the step", "is": "a minimum", "energy_eV": 0.0, "lengths_Å": {"H149–Ge12": 4.55, "Si146–Ge12": 4.22, "Si146–H149": 1.48, "Ge11–Ge12": 2.5}, "stiff_vibrations_per_cm": [2210, 2248], "bonded_neighbours_Å": {"Ge11": "Si146 2.37, Ge27 2.45, Ge23 2.45, Ge12 2.50", "Ge12": "Ge28 2.43, Ge24 2.43, Ge11 2.50", "Si146": "H149 1.48, H148 1.48, Cl147 2.07, Ge11 2.37", "H149": "Si146 1.48"}, "loewdin_charges_e": {"Ge11": -0.04, "Ge12": 0.19, "Si146": 0.68, "H149": -0.05, "mean of all atoms": 0.03}, "gap_eV": {"r²SCAN+rVV10": 0.72, "HSE06-D3(BJ)": 1.05}, "band_edges_from_the_vacuum_eV": {"r²SCAN+rVV10": {"highest_filled": -5.25, "lowest_empty": -4.53}, "HSE06-D3(BJ)": {"highest_filled": -5.36, "lowest_empty": -4.31}}, "dipole_e_Å": -0.26}, {"state": "the path's start", "is": "a minimum", "energy_eV": 0.0, "lengths_Å": {"H149–Ge12": 4.55, "Si146–Ge12": 4.22, "Si146–H149": 1.48, "Ge11–Ge12": 2.5}, "stiff_vibrations_per_cm": [2210, 2248], "bonded_neighbours_Å": {"Ge11": "Si146 2.37, Ge27 2.45, Ge23 2.45, Ge12 2.50", "Ge12": "Ge28 2.43, Ge24 2.43, Ge11 2.50", "Si146": "H149 1.48, H148 1.48, Cl147 2.07, Ge11 2.37", "H149": "Si146 1.48"}, "loewdin_charges_e": {"Ge11": -0.04, "Ge12": 0.19, "Si146": 0.68, "H149": -0.05, "mean of all atoms": 0.03}, "gap_eV": {"r²SCAN+rVV10": 0.72, "HSE06-D3(BJ)": 1.05}, "dipole_e_Å": -0.26}, {"state": "the saddle", "is": "a saddle", "energy_eV": 0.72, "lengths_Å": {"H149–Ge12": 1.6, "Si146–Ge12": 2.55, "Si146–H149": 2.2, "Ge11–Ge12": 2.96}, "angles_deg": {"Si146–H149–Ge12": 83, "Ge11–Ge12–H149": 106, "H149–Si146–Ge12": 38, "Ge11–Ge12–Si146": 48}, "imaginary_wavenumber_per_cm": 220, "stiff_vibrations_per_cm": [1805, 2223], "bonded_neighbours_Å": {"Ge11": "Si146 2.27, Ge23 2.45, Ge27 2.46, Ge12 2.96", "Ge12": "H149 1.60, Ge24 2.46, Ge28 2.47, Ge11 2.96, Si146 2.55", "Si146": "H148 1.48, Cl147 2.03, Ge11 2.27, Ge12 2.55", "H149": "Ge12 1.60"}, "loewdin_charges_e": {"Ge11": 0.04, "Ge12": 0.04, "Si146": 0.68, "H149": -0.01, "mean of all atoms": 0.03}, "gap_eV": {"r²SCAN+rVV10": 0.76, "HSE06-D3(BJ)": 1.11}, "dipole_e_Å": -0.17}, {"state": "the path's end", "is": "a minimum", "energy_eV": 0.23, "lengths_Å": {"H149–Ge12": 1.55, "Si146–Ge12": 2.38, "Si146–H149": 3.24, "Ge11–Ge12": 3.9}, "stiff_vibrations_per_cm": [2005, 2175], "bonded_neighbours_Å": {"Ge11": "Si146 2.38, Ge27 2.44, Ge23 2.44", "Ge12": "H149 1.55, Si146 2.38, Ge28 2.44, Ge24 2.44", "Si146": "H148 1.49, Cl147 2.07, Ge12 2.38, Ge11 2.38", "H149": "Ge12 1.55"}, "loewdin_charges_e": {"Ge11": -0.02, "Ge12": 0.04, "Si146": 0.54, "H149": -0.02, "mean of all atoms": 0.03}, "moments_muB": {"cell": 0.0, "Ge16": -0.51, "Ge11": 0.51}, "gap_eV": {"r²SCAN+rVV10": 0.67, "HSE06-D3(BJ)": 1.01}, "dipole_e_Å": -0.36}]}, "structures": {"about": "Positions in Å of the reacting groups and the atoms that hold them, with the vacuum along +z. The slab is periodic in its plane, so two bonded atoms may be printed a cell apart. The minima and saddles are r²SCAN+rVV10's.", "the path's start": "Ge11 8.73 8.02 15.28; Ge12 11.20 8.02 14.90; Ge23 8.06 6.00 14.04; Ge24 11.92 5.84 14.09; Ge27 8.08 10.04 14.05; Ge28 11.91 10.20 14.12; Si146 7.86 7.92 17.48; Cl147 5.83 8.29 17.30; H148 8.02 6.56 18.04; H149 8.44 8.93 18.40", "the saddle": "Ge11 8.49 8.02 15.24; Ge12 11.45 7.99 15.12; Ge23 8.12 5.93 14.01; Ge24 11.89 5.81 14.08; Ge27 8.12 10.12 14.03; Ge28 11.86 10.21 14.13; Si146 9.82 7.83 17.08; Cl147 10.06 9.35 18.40; H148 10.02 6.52 17.72; H149 11.97 7.94 16.63", "the path's end": "Ge11 8.09 8.01 15.51; Ge12 11.99 7.95 15.41; Ge23 8.05 6.03 14.08; Ge24 11.95 5.89 14.11; Ge27 8.03 9.99 14.08; Ge28 11.94 10.00 14.09; Si146 10.07 7.93 16.83; Cl147 10.19 9.55 18.12; H148 10.05 6.70 17.67; H149 13.27 7.98 16.28"}, "notes_on_the_results": {"doubts": ["A further relaxation, which began with an unpaired electron on each lone dangling bond, lowered the path's end by 0.05 eV in r²SCAN+rVV10, and the values use that form. The way to it wasn't calculated, and any other state with two such bonds may be too high by about as much."]}, "run_times": ["relaxations with the learned potential PET-MAD and D3(BJ) (149 atoms): 60 s on 8 vCPUs (Intel Xeon).", "r²SCAN+rVV10 relaxation in our DFT code, with the learned potential PET-MAD choosing the steps, 15 runs (149 to 151 atoms): 153 to 871 s each on 16 vCPUs (AMD EPYC, AMD EPYC 9755, Intel Xeon).", "r²SCAN+rVV10 single point in our DFT code, with a search for lower electronic states, 13 runs (149 atoms): 234 to 810 s each on 16 vCPUs (AMD EPYC, Intel Xeon).", "search for the step's paths with the learned potential PET-MAD and D3(BJ) (149 atoms): 3,802 s on 16 vCPUs (AMD EPYC).", "r²SCAN+rVV10 search for saddles and their ends in our DFT code, with the learned potential PET-MAD choosing the steps (149 atoms): 6,654 s on 16 vCPUs (Intel Xeon).", "rev-vdW-DF2 single point in our DFT code, with a search for lower electronic states, 2 runs (149 atoms): 175 to 191 s each on 16 vCPUs (AMD EPYC).", "RPBE single point in our DFT code, with a search for lower electronic states, 2 runs (149 atoms): 184 to 222 s each on 16 vCPUs (AMD EPYC, Intel Xeon).", "a run of our DFT code that needed more memory (149 atoms): 801 s on 16 vCPUs (Intel Xeon).", "HSE06-D3(BJ) single point in our DFT code, with a search for lower electronic states (149 atoms): 1,483 s on 32 vCPUs (Intel Xeon).", "rev-vdW-DF2 single points on 3 structures in our DFT code, with a search for lower electronic states (149 atoms): 1,120 s on 16 vCPUs (Intel Xeon).", "RPBE single points on 3 structures in our DFT code, with a search for lower electronic states (149 atoms): 2,221 s on 16 vCPUs (Intel Xeon).", "HSE06-D3(BJ) single points on 3 structures in our DFT code, with a search for lower electronic states (149 atoms): 5,768 s on 32 vCPUs (Intel Xeon).", "r²SCAN+rVV10 force constants by finite differences in our DFT code, 4 runs (149 atoms): 1,220 to 19,372 s each on 16 vCPUs (AMD EPYC, Intel Xeon).", "search for the lowest product with the learned potential PET-MAD and D3(BJ) (149 atoms): 632 s on 16 vCPUs (AMD EPYC).", "HSE06-D3(BJ) single point in our DFT code, with a search for lower electronic states (149 atoms): 39 s on one H100."]}